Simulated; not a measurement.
{"formula": "La4RuCl5", "space_group": "C2/m", "property": "orbital make-up of the electronic states", "method": {"name": "r²SCAN+rVV10, with Löwdin's projections of the states", "program": "our DFT code", "known_error": "In our tests on 61 crystals, our DFT code and VASP agreed within 0.05 eV on a centre and 1 point on a share nine times in ten, but another choice of orbitals often changes a share by 10 to 60% of itself, and typically moves a centre by 0.1 eV, or by 0.3 for an early metal's d and 0.7 for a metal's p."}, "notes": ["Our DFT code projects the states on free atoms' orbitals, made orthogonal by Löwdin's method, and our own script averages over energy, so counts and shares are approximate.", "A shell's centre is the mean energy of the middle 80% of its filled states, over all its element's atoms, and its marks are the means around their 10% and 90% points. Its count includes its share of the bonds, so a formally empty shell has one too.", "Energies are from the Fermi level, and states are counted down to −12 eV, or −17 for La 5d and Cl 3p. A shell may have gaps between its marks, so its centre is a mean and needn't be a level. Weight in a distant band can pull a mark far out, and the centre too.", "Densities of states are of both spins, and are converged to about 5%, except beside narrow peaks and in dips. Those at the Fermi level are averaged over about 0.1 eV, so beside a steep edge they take in its tail.", "The rest of the states lies in shells that aren't named, such as most elements' outer s, or in no orbital, as between the atoms. Most metals' empty p shells aren't projected on, so their neighbours' counts and shares take in part of that weight.", "The d shell of La is wide enough to take in part of the neighbours' states, so its weight in the filled states and at the Fermi level can be too high.", "The f shell of La is empty in the free atom, so its count is mixed in from other states, and its weight in the filled states and at the Fermi level depends much on the projection."], "caution": "The crystal's structure or ground state is in some doubt; see the notes after the results.", "values": {"filled_shells": {"La 5d": {"electrons_per_atom": 1.8, "centre_eV": -2.83, "lower_mark_eV": -6.7, "upper_mark_eV": -0.2}, "La 4f": {"electrons_per_atom": 0.2, "centre_eV": -2.79, "lower_mark_eV": -6.1, "upper_mark_eV": -0.4}, "Ru 4d": {"electrons_per_atom": 7.2, "centre_eV": -2.37, "lower_mark_eV": -2.9, "upper_mark_eV": -1.6}, "Cl 3p": {"electrons_per_atom": 5.4, "centre_eV": -6.17, "lower_mark_eV": -6.9, "upper_mark_eV": -5.3}}, "states_at_the_fermi_level_per_eV_per_atom": 0.21, "mean_states_per_eV_per_atom_in_ranges_from_the_fermi_level": {"−1.5 to 0 eV": 0.24, "−0.3 to 0 eV": 0.36, "0 to 0.3 eV": 0.33, "0 to 1.5 eV": 1.28}, "shares_at_the_fermi_level_percent": {"La 5d": 75, "La 4f": 7, "Ru 4d": 6, "Cl 3p": 2, "the rest": 10}, "states_at_the_fermi_level_per_eV_per_atom_of_its_element": {"La 5d": 0.39, "La 4f": 0.035, "Ru 4d": 0.12, "Cl 3p": 0.01}}, "structure": {"cell": {"a": 17.626, "b": 4.319, "c": 8.497, "beta": 115.6}, "sites": [["La", "4i", 0.1548, 0, 0.0616], ["La", "4i", 0.4628, 0, 0.7231], ["Ru", "2a", 0, 0, 0], ["Cl", "2c", 0, 0, 0.5], ["Cl", "4i", 0.292, 0, 0.6816], ["Cl", "4i", 0.3516, 0, 0.1829]], "relaxed_in": "r²SCAN+rVV10", "starting_structure": "a calculated one from the Alexandria database"}, "ground_state": {"method": "r²SCAN+rVV10", "program": "our DFT code", "energy_above_hull_meV_per_atom": 44, "magnetic_order": "none"}, "notes_on_the_results": {"notes": ["Within 1.5 eV of the Fermi level the density of states, per eV and atom and averaged over about 0.1 eV, is highest (6.66) at the upper end of that range. Within 1.5 eV of the Fermi level it is lowest (0.056) at −1.05 eV.", "The remaining notes are on the crystal's structure and ground state.", "The crystal's relaxation moved far from the starting structure."]}, "run_times": {"this_property": ["Our DFT code, r²SCAN+rVV10 single point with density of states (10 atoms, 405 k-points, 2,304-point k-mesh for the density of states): 2.4 min on 16 vCPUs (Intel Xeon)."]}}